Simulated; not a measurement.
{"formula": "Sr5Bi2Sb2", "space_group": "Cmce", "property": "refractive index and optical absorption", "method": {"name": "r²SCAN+rVV10 by independent particles, moved to HSE06's gap, without excitons, local fields, phonons or spin–orbit coupling", "program": "dft", "known_error": "In our test on PbTe, whose gap spin–orbit coupling nearly closes, this method falsely made it a solar cell of 28% efficiency."}, "notes": ["Local fields, which are strong in a molecule or a molecular ion, would lower the index most along its bonds, and can halve the birefringence. If p, d or f levels of Bi and Sb form a band edge, spin–orbit coupling mixes them, which can brighten a weak or forbidden transition, though not one that parity forbids.", "Coordinates of k are in the reciprocal axes of the conventional cell.", "The remaining notes are on the crystal's structure and ground state.", "Without spin–orbit coupling, the gap in r²SCAN+rVV10 of a compound of Pb, Bi or Po can be far wider than the real one, as it is in PbTe and Bi₂Te₃."], "caution": "Some of these results are doubtful; see the notes after them.", "values": {"refractive_index_at_long_wavelengths": 3.23, "electronic_permittivity": 10.5, "refractive_index_at_589_nm": 3.84, "refractive_index_at_589_nm_by_polarisation": {"along a": 3.93, "along b": 3.74, "along c": 3.84}, "birefringence_at_long_wavelengths": 0.089, "birefringence_at_589_nm": 0.192, "abbe_number": null, "onset_of_direct_absorption_at_1_per_μm_eV": 0.77, "onset_above_band_gap_eV": 0.47, "onset_of_direct_absorption_at_10_per_μm_eV": 2.19, "direct_absorption_at_589_nm_per_μm": 7.1, "efficiency_of_an_ideal_solar_cell_0.5_μm_thick_by_direct_absorption_percent": 4.2}, "structure": {"cell": {"a": 17.157, "b": 8.697, "c": 8.717}, "sites": [["Sr", "4a", 0, 0, 0], ["Sr", "16g", 0.1443, 0.1685, 0.3347], ["Bi", "8d", 0.199, 0, 0], ["Sb", "8f", 0, 0.1178, 0.6181]], "relaxed_in": "r²SCAN+rVV10", "starting_structure": "a calculated one from the Alexandria database"}, "ground_state": {"method": "r²SCAN+rVV10", "program": "dft", "energy_above_hull_meV_per_atom": 8, "magnetic_order": "none"}, "notes_on_the_results": {"notes": ["Spin–orbit coupling takes much of HSE06's least direct gap, so this spectrum, which lacks it, may be far from the real one.", "Every transition is moved up by 0.26 eV, which makes the least direct gap 0.76 eV, as in HSE06. The band gap in HSE06 is 0.31 eV, and without phonons nothing is absorbed between the two.", "The transition across r²SCAN+rVV10's least direct gap, at a point near k = (0, 0.26, 0.18), is weak: its Kane energy 2|p|²/m is 0.01 eV, as a mean over polarisations (0.00 along a, 0.02 along b and 0.02 along c). The first transition at that point whose mean Kane energy is 1 eV or more lies 1.46 eV higher.", "The polarisations' onsets lie close together: their spread, from where one reaches 1 per μm to where all do, is 0.01 eV.", "Up to 8 eV, the mean ε₂, smoothed by 0.1 eV, has peaks of 3.2 at 1.0 eV and 16 at 3.1 eV.", "Light of 589 nm lies above the direct gap, so the index there is the real part of a complex one, which we haven't tested and which can change fast with the wavelength. The mean index rises by 0.3616 from 656 to 486 nm, for an Abbe number of 7.9, which doesn't count, since the crystal absorbs at or near those wavelengths.", "Sunlight (AM1.5G) offers 68.9 mA/cm² above the band gap of 0.31 eV, of which a film 500 nm thick on a mirror, with no reflection at its front, absorbs 55.5 by direct transitions. With only the radiative loss of a perfect absorber with that gap, a film's efficiency would be 4.2%.", "Spin–orbit coupling, which is left out, narrows the least direct gap by 0.33 eV, and may move the onsets by as much. The absorption at 589 nm could then be much stronger. A solar cell's efficiency could be far from this one.", "Spin–orbit coupling may invert these bands, which would make this spectrum's edge false.", "The onsets share the error of HSE06's gap. In our tests on 27 semiconductors to which it gave under 1 eV, HSE06 missed the measured gap by 0.2 eV on average.", "The remaining notes are on the crystal's structure and ground state.", "Spin–orbit coupling takes the ground state's density of states at the Fermi level from 0.00 to 0.25 per eV per atom."]}, "run_times": {"this_property": ["HSE06 single point with band energies, 3 runs (18 atoms, 3×3×3 k-mesh): from 42 s (bands at 9 k-points) to 76 s (bands at 20 k-points) on 32 vCPUs (Intel Xeon), summing to 3.2 min.", "r²SCAN+rVV10 single point with independent-particle optics (18 atoms, 48 k-points, 24-point k-mesh for the optics, 270 bands, k·p interpolation between the k-points): 5.9 min on 4 vCPUs (Intel Xeon).", "r²SCAN+rVV10 single point with independent-particle optics (18 atoms, 48 k-points, 1 k-point for the optics, 81 empty bands): 16 s on 16 vCPUs (AMD EPYC).", "Together these used 2.2 vCPU-hours."]}}